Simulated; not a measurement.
{"formula": "Ac4MgCr3O12", "space_group": "P-1", "property": "magnetocrystalline anisotropy and orbital moments", "method": {"name": "r²SCAN with spin–orbit coupling, by second variation with a local stand-in for r²SCAN's exchange–correlation kernel in the spins' response", "program": "dft", "known_error": "On insulators with first-row d³ or high-spin d⁵ ions in our tests, it missed the measured anisotropy by up to 0.35 meV per magnetic atom."}, "notes": ["The finest k-mesh has 1,344 points, with 139 empty bands and a smearing of 0.1 eV.", "The remaining notes are on the crystal's structure and ground state.", "In our tests on oxides, the gap in r²SCAN with a U missed measured ones by 0.5 eV on average, and was about as often too wide as too narrow.", "r²SCAN+U can choose the wrong magnetic order, or give one to a crystal that really has none."], "caution": "Some of these results are doubtful; see the notes after them.", "structure": {"cell": {"a": 5.556, "b": 5.562, "c": 7.96, "alpha": 90.17, "beta": 90.25, "gamma": 89.89}, "sites": [["Mg", "1a", 0, 0, 0], ["Cr", "1b", 0, 0, 0.5], ["Cr", "1e", 0.5, 0.5, 0], ["Cr", "1h", 0.5, 0.5, 0.5], ["Ac", "2i", 0.0011, 0.4984, 0.2516], ["Ac", "2i", 0.4975, 0.0001, 0.749], ["O", "2i", 0.0132, 0.9788, 0.7468], ["O", "2i", 0.2257, 0.2763, 0.5045], ["O", "2i", 0.2803, 0.2418, 0.9956], ["O", "2i", 0.242, 0.7197, 0.016], ["O", "2i", 0.2759, 0.7739, 0.4837], ["O", "2i", 0.513, 0.4781, 0.2489]], "relaxed_in": "r²SCAN+U (U = 1 eV on Cr)", "starting_structure": "a guess, made by putting other elements into another crystal's structure, and relaxing or resizing it with learned potentials"}, "values": {"anisotropy_constant_MJ_per_m3": null}, "ground_state": {"method": "r²SCAN+U", "program": "dft", "energy_above_hull_meV_per_atom": 3, "magnetic_order": "ferrimagnetic"}, "notes_on_the_results": {"notes": ["None of the figures below is given as a value, since r²SCAN loses the gap that the crystal has in its ground state.", "Spin–orbit coupling is added to the collinear state by second variation. In r²SCAN the spin moments within atomic spheres are Cr1 2.29, Cr2 1.69, Cr3 −2.32 μB. This calculation leaves out the U, so its moments and gap differ from the ground state's. The net spin moment gives μ₀M = 0.10 T.", "The easiest direction comes out as [−0.67 1 −0.29]. Spins along [1 0.63 −0.07] cost 0.0126 meV per magnetic atom more, and along [−0.16 0.49 1], the hardest, 0.0509. The barrier between the first two is K = 0.0245 MJ/m³, to within about 0.0103 from the k-points and their smearing.", "Orbital moments within atomic spheres, in second variation, with the spins along [−0.67 1 −0.29] and then along [1 0.63 −0.07], and positive where parallel to the atom's spin: Cr1 −0.020 and −0.020; Cr2 −0.014 and −0.018; Cr3 −0.023 and −0.023 μB.", "In the calculated order, spins are opposed in all of the Cr1–Cr3 pairs at 3.93 Å and in all of the Cr2–Cr3 pairs at 3.98 Å. An element's sites are numbered as they come in the structure. The real crystal's pattern can be another."]}, "run_times": {"this_property": ["r²SCAN single point with force-theorem magnetic anisotropy, 3 runs (20 atoms, spin-polarised): from 2.2 min (64 k-points) to 16 min (168 k-points, 1,344-point k-mesh for the non-self-consistent bands) on 16 vCPUs (Intel Xeon), summing to 23 min.", "pymatgen, Ewald sums of magnetic dipoles: 1 s on 4 vCPUs (Intel Xeon).", "Together these used 6.3 vCPU-hours."]}}